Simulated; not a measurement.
{"formula": "Na2SrUF8", "space_group": "I-4m2", "property": "effective masses", "method": {"name": "r²SCAN+U without spin–orbit coupling or phonons, as the bare bands' conductivity masses, averaged over each edge's carriers at 300 K", "program": "The DFT code and BoltzTraP2 26.3.1"}, "notes": ["A carrier's mass is the harmonic mean over directions.", "The distance to the next band is the least at one k-point, among the states within 0.1 eV of the edge.", "The masses are averaged over magnetic domains.", "A density-of-states mass is that of one band with both spins which would hold as many carriers.", "The moments are held in their order, which a real crystal may have lost at 300 K. Another order, even of nearly the same energy, can halve or double a heavy mass.", "Values are capped at 50 mₑ. A heavier mass is only rough, and the interpolation's noise can make it far too light.", "These masses can depend strongly on the U, and with the same U two codes differed by a quarter in one of our tests. Real carriers in such a crystal may hop as small polarons, which are left out.", "In reality an actinide's 5f bands are much changed by spin–orbit coupling and by correlation, which are left out, so the figures for any edge that is made of them are only a rough guide.", "Coordinates of k are in the reciprocal axes of the conventional cell.", "The remaining notes are on the crystal's structure and ground state.", "The ground state's moments on uranium are the spins alone, without the orbital moments that spin–orbit coupling brings. The real moments on uranium, and their order, may be quite different, or they may vanish.", "An order of f orbitals can distort a crystal far more here than it really does.", "In our tests on UO₂, CeO₂ and CeF₃, the gap in r²SCAN+U was about 1 to 3 eV too narrow (against the measured gaps in Chen and Kaltsoyannis, J. Phys. Chem. C 126, 11426, 2022; Lukens et al., Chemical Science, 2023; and Itoh et al., Journal of Luminescence, 2009).", "With spin–orbit coupling a gap in r²SCAN+U is usually too narrow, so it needn't be nearer the real one than the gap without.", "r²SCAN+U can choose the wrong magnetic order, or give one to a crystal that really has none."], "caution": "Some of these results are doubtful; see the notes after them.", "structure": {"cell": {"a": 5.566, "c": 11.218}, "sites": [["Na", "2a", 0, 0, 0], ["Na", "2c", 0, 0.5, 0.25], ["Sr", "2b", 0, 0, 0.5], ["U", "2d", 0, 0.5, 0.75], ["F", "16j", 0.2367, 0.2609, 0.8685]], "relaxed_in": "r²SCAN+U (U = 1 eV on uranium)", "starting_structure": "a calculated one from the Alexandria database"}, "values": {"electron_mass_mₑ": "over 50", "electron_masses_by_direction_mₑ": {"in the ab plane": "over 50", "along c": "over 50"}, "electron_density_of_states_mass_mₑ": 29, "effective_density_of_conduction_states_at_300_K_per_cm3": 3.9e+21, "conduction_bottom_at": "zone-boundary point k = (0.5, 0, 0.5)", "distance_to_the_next_conduction_band_of_its_spin_eV": 0.0, "distance_to_the_conduction_bottom_of_the_other_spin_eV": 1.06, "hole_mass_mₑ": "over 50", "hole_masses_by_direction_mₑ": {"in the ab plane": "over 50", "along c": "over 50"}, "hole_density_of_states_mass_mₑ": 26, "effective_density_of_valence_states_at_300_K_per_cm3": 3.3e+21, "valence_top_at": "zone-boundary point k = (0.5, 0.5, 0)", "distance_to_the_next_valence_band_of_its_spin_eV": 0.03, "distance_to_the_valence_top_of_the_other_spin_eV": "over 3"}, "ground_state": {"method": "r²SCAN+U", "program": "dft", "energy_above_hull_meV_per_atom": 14, "magnetic_order": "ferromagnetic", "kind_of_order_is_decided_in_this_method": false}, "notes_on_the_results": {"notes": ["Electrons, whose edge lies at the zone-boundary point k = (0.5, 0, 0.5): 160 mₑ in the ab plane and 510 along c, with a harmonic mean of 210. Their density-of-states mass, that of one band with both spins which would hold as many carriers as all their valleys do, is 29.1 mₑ. At the edge's own wavevector, the next band of its spin lies 0.06 eV higher. Among the states within 0.1 eV of the edge, that vertical distance falls to zero. The other spin's edge lies about 1.06 eV higher.", "The valence band comes within 0.02 eV of its top at the zone-boundary point k = (0.5, 0, 0.5) too.", "Holes, whose edge lies at the zone-boundary point k = (0.5, 0.5, 0): 86 mₑ in the ab plane and 700 along c, with a harmonic mean of 120. Their band comes within 0.02 eV of that edge at the zone-boundary point k = (0.5, 0, 0.5), where the gap counts as direct. Their density-of-states mass, that of one band with both spins which would hold as many carriers as all their valleys do, is 25.6 mₑ. At the edge's own wavevector, the next band of its spin lies 0.06 eV lower. Among the states within 0.1 eV of the edge, that vertical distance falls to about 0.03 eV. The other spin's edge lies about 3.20 eV lower.", "The gap of these bands, 1.93 eV, is well under HSE06's, 3.43, so their edges may be other states than the real ones, or have other shapes.", "The remaining notes are on the crystal's structure and ground state.", "The magnetic order is undecided, since the lowest states are too close to rank with confidence.", "An order of the f orbitals strains the crystal by up to 1.2% and shifts atoms by up to 0.04 Å, which is averaged out in the structure that is given."], "on_the_method": {"known_error": "We have no test on magnets or on bands as narrow as its electrons' and holes', whose masses depend strongly on the functional and the U, and whose real carriers often hop as small polarons."}}, "run_times": {"this_property": ["r²SCAN+U single point with band energies, 5 runs (12 atoms, 256 k-points, spin-polarised): from 24 s (bands at 40 k-points) to 63 s (bands at 1 k-point) on 16 vCPUs, summing to 3.3 min.", "BoltzTraP2, band interpolation and Boltzmann transport (12 atoms, 4 bands, 95 irreducible k-points): 7 s on 4 vCPUs (AMD EPYC).", "Together these used 53 vCPU-minutes."]}}